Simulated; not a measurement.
{"formula": "CeNiGa", "space_group": "Pnma", "property": "altermagnetism and spin splitting", "method": {"name": "r²SCAN", "program": "dft", "known_error": "Its classing of a given order agreed with a second analysis for all 137 antiferromagnets in our tests, so it is as sure as the calculated order and structure."}, "notes": ["In the calculated order, spins are opposed in half of the Ce–Ce pairs at 3.25 Å and in all at 3.82 Å. The real crystal's pattern can be another.", "The remaining notes are on the crystal's structure and ground state.", "r²SCAN leaves the 4f electron of trivalent Ce at the Fermi level, which can make an insulator a metal. A partly filled 4f shell has several states in r²SCAN, and a calculation can end in one that is up to 0.1 eV per atom above the lowest.", "r²SCAN can give a metal moments that are too large, or that the real one lacks, and can choose the wrong order."], "caution": "Some of these results are doubtful; see the notes after them.", "values": {"is_altermagnet": false, "largest_spin_moment_within_a_sphere_μB": 0.74, "best_other_order_less_best_altermagnet_meV_per_magnetic_atom": -3.2}, "structure": {"cell": {"a": 7.372, "b": 4.495, "c": 6.641}, "sites": [["Ce", "4c", 0.0317, 0.25, 0.1734], ["Ni", "4c", 0.3367, 0.25, 0.9186], ["Ga", "4c", 0.1747, 0.25, 0.6015]], "relaxed_in": "r²SCAN", "starting_structure": "a calculated one from the Materials Project"}, "ground_state": {"method": "r²SCAN", "program": "dft", "energy_above_hull_meV_per_atom": 26, "magnetic_order": "antiferromagnetic", "kind_of_order_is_decided_in_this_method": false}, "notes_on_the_results": {"notes": ["It isn't an altermagnet, since a translation takes one spin's atoms to the other's, which makes the two spins' bands the same at every k-point. Of the orders that were searched, the best altermagnet lies within 4 meV per Ce of it, which is too close to rank. That compares the best order of each sort on the structure and k-points of the search's rougher runs, and so leaves out what each gains by relaxing.", "The remaining notes are on the crystal's structure and ground state.", "The crystal lies 26 meV per atom above another structure of this formula, one from the Materials Project in space group P-62m.", "The magnetic order is undecided, since the lowest states are too close to rank with confidence."]}}